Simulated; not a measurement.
{"formula": "LaTaO4", "space_group": "P2_1/c", "property": "point defect", "of": {"defect": "Mg on La's site"}, "method": {"name": "DD-RSH-CAM supercell at one k-point, with the atoms held where r²SCAN left them after a search in PBEsol, and corrected for its size", "program": "VASP 6.6.1, with our DFT code for the band gap and the permittivities, and pydefect 0.10.1 for the correction", "known_error": "Four deep acceptors' levels were 0.4 to 1.2 eV deeper than measured."}, "notes": ["Charges from +3 to −1 were calculated, in a supercell of 48 atoms whose images lie 9.5 Å apart. There, at one mean-value k-point, away from Γ, VASP relaxed 15 defect structures with PBEsol, and then, with r²SCAN, the best at each charge that the defect held. A relaxation stops, often at its first step in the second functional, once it is predicted to gain under 4 meV more in the first or 8 meV in the second, and that gain is counted. One that runs out of steps may have up to 50 meV left. The size correction (after Kumagai and Oba) uses a static permittivity of 28 to 120 by axis.", "The remaining notes are on the crystal's structure and ground state.", "In a wide-gap oxide of Ti, V, Nb, Ta, Mo or W, the gap in r²SCAN is typically 0 to 15% below the measured edge of absorption, by our tests."], "caution": "Some of these results are doubtful; see the notes after them.", "structure": {"cell": {"a": 7.67, "b": 5.576, "c": 7.822, "beta": 101.4}, "sites": [["La", "4e", 0.1552, 0.2275, 0.4027], ["Ta", "4e", 0.3329, 0.7344, 0.197], ["O", "4e", 0.1183, 0.5171, 0.1686], ["O", "4e", 0.1649, -0.01, 0.1368], ["O", "4e", 0.332, 0.6662, 0.9479], ["O", "4e", 0.4474, 0.083, 0.7894]], "relaxed_in": "r²SCAN", "starting_structure": "a measured one from the Crystallography Open Database"}, "values": {"stable_charges": null, "transition_levels": null}, "ground_state": {"method": "r²SCAN", "program": "our DFT code", "energy_above_hull_meV_per_atom": 0, "magnetic_order": "none"}, "notes_on_the_results": {"notes": ["VASP then ran DD-RSH-CAM on six of the defect's structures and on the perfect cell, with the atoms held. Those are the states that were stable in r²SCAN or might become so, and the hybrid hasn't tested any other charge. The valence-band top is the perfect cell's highest level, moved by r²SCAN's step from its k-point to the true top, and the gap of 6.2 eV is DD-RSH-CAM's by our DFT code. These values leave out spin–orbit coupling, which narrows the ground state's gap by 0.05 eV. DD-RSH-CAM's share of exact exchange falls from 100% at short range to 21% at long range, which is the inverse of the crystal's electronic permittivity, and is half way between at 0.3 Å. Where a band edge is made of d levels whose shell isn't full, DD-RSH-CAM's gap can be far too wide: by 1 to 3 eV in the monoxides from MnO to NiO (Liu et al., 2020, J. Phys.: Condens. Matter 32, 015502). In our tests it is 0.7 eV too wide in TiO₂, whose shell is empty, and in LiCoO₂, whose cobalt has no moment, it is 6.5 eV where HSE06 gives 4.2.", "Its levels in DD-RSH-CAM aren't settled, since not every run finished soundly.", "Counting from the valence-band top, the study from r²SCAN's energies, in HSE06's gap of 5.0 eV, has (+2/+1) at 0.97 eV; (+1/−1) at 1.01 eV. That puts (+2/+1) 4.06 eV and (+1/−1) 4.02 eV below HSE06's conduction-band bottom.", "These further numbers aren't settled. By DD-RSH-CAM's own states, at +2, +1, 0 and −1, (+2/+1) lies 1.56 eV above the valence-band top, (+1/0) lies 1.85 eV above the valence-band top and (0/−1) lies 1.85 eV above the valence-band top."]}, "run_times": {"this_property": ["Our DFT code, r²SCAN DFPT permittivity and Born charges with their ground state (24 atoms, 32 k-points, further k-points of its own for the field's response): 34 s on 16 vCPUs (AMD EPYC).", "Our DFT code, RPA@r²SCAN dielectric matrix at one q-point with its ground state (24 atoms, 2 k-points, 1,368 empty bands, 150 eV screening cutoff): 27 s on 16 vCPUs (AMD EPYC).", "Our DFT code, DD-RSH-CAM single point (24 atoms, 18 k-points): 78 s on 16 vCPUs (AMD EPYC).", "Our DFT code, DD-RSH-CAM's screened stand-in single point with band energies (24 atoms, 18 k-points, bands at 5 k-points): 2.9 min on 16 vCPUs (Intel Xeon).", "Our DFT code, r²SCAN single point (24 atoms, 32 k-points): 9 s on 4 vCPUs (AMD EPYC 9R45).", "Our DFT code, HSE06 single point with band energies (24 atoms, 18 k-points, bands at 5 k-points): 2.4 min on 16 vCPUs (AMD EPYC).", "Our DFT code, r²SCAN single point with band energies (24 atoms, 54 k-points, bands at 4 k-points): 18 s on 4 vCPUs (Intel Xeon Platinum 8488C).", "Our DFT code, r²SCAN DFPT Γ-point phonons, permittivity and Born charges with their ground state (24 atoms, 32 k-points, further k-points of its own for the field's response): 7.3 min on 4 vCPUs (Intel Xeon Platinum 8488C).", "Our DFT code, r²SCAN DFPT Γ-point phonons with their ground state (24 atoms, 120 k-points): 90 s on 16 vCPUs (AMD EPYC).", "pydefect, finite-size charge corrections, 30 runs: 2 to 3 s each on 4 vCPUs (AMD EPYC), summing to 61 s.", "Its runs, timed or not, include those on the perfect crystal, and the semilocal search for the defect's structures."]}}